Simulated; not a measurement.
{"material": "amorphous SiO₂/largely crystalline HfO₂ with an oxide layer of 75% Tm and 25% In", "family": "dipole layers between amorphous silica and largely crystalline hafnia", "design": {"dopant": "Tm", "codopant": "In", "share": 25}, "added_cations_1e14_per_cm2": {"In": 1.81, "Tm": 5.44}, "method": "Learned potentials made this structure. NEP89 quenched the two films, and PET-MAD relaxed them, and then, with every mass set to 25 u, melted the middle of the stack at 5000 K, held it at 3200 K for 4.5 ps, cooled it to 1400 K in 9 ps and then to 100 K, and relaxed it. r²SCAN in our DFT code at 500 eV (PAW, Γ point, dipole correction) then relaxed it for up to 12 steps, towards 0.12 eV/Å. Atoms tagged 0 stayed where the potentials put them, and those tagged 2 moved as one body. The undoped stacks' and crystalline oxides' values were calculated beforehand in our DFT code, with the same PAW files. A threshold shift is the vacuum step of a blank, which is the same stack with a layer of HfO₂, less this stack's. The learned potential is poor for open 4f shells, so it melted Lu in place of Tm, and only the DFT relaxation tells the two apart. There Tm is trivalent, with its 4f electrons held in the core, so their levels are left out of the gap.", "check_against_measurements": "This method missed its check: for six elements, differences between mean shifts were 0.32 V off, where 0.25 was allowed and predicting no change gives 0.44. That supports a large change's direction, and not its size. The other quantities are unchecked. No measured shift was compared for In. No measured shift was compared for Tm.", "limits": "There is no silicon channel, gate metal or fixed charge, and the layer was put at the interface by hand. The potentials have no explicit long-range electrostatics. PET-MAD's energies favour large dipoles more than r²SCAN's do, so it probably exaggerates differences between layers. The slab's free faces can set its gap. The melt's height is fixed by an assumed volume for each oxide, which the added thickness mostly repeats.", "note": "This is one small glass. Its step scatters from glass to glass by 0.6 to 1.2 V, depending on the layer, so only the mean of many is a prediction. A state's shares are as our DFT code divides it among the atoms, and another division would give other shares.", "caution": "Some of these results are doubtful; see the notes after them.", "zero_of_the_shifts": "The blank only adds HfO₂ to HfO₂, which should shift nothing, yet its vacuum step lies 0.26 ± 0.05 V from that of the stack with no layer, for an unknown cause. So the zero of these shifts is unsure by about that much, and those from the blank were mostly more negative than the measured ones. This layer's mean shift is negative from the blank and positive from the stack with no layer, so the calculation doesn't show which way it moves a threshold.", "threshold_shift_of_all_cells_V": {"mean": -0.171, "standard_error": 0.075, "cells": 128, "mean_from_the_stack_with_no_layer": 0.094}, "r2SCAN": {"vacuum_step_hafnia_less_silica_eV": -0.994, "slab_gap_eV": 3.813, "highest_filled_state_shares": {"Si": 0.01, "O": 0.95, "Hf": 0.01, "Tm": 0.03, "In": 0.0}, "lowest_empty_state_shares": {"Si": 0.05, "O": 0.57, "Hf": 0.06, "Tm": 0.03, "In": 0.29}, "threshold_shift_V": -0.546, "largest_force_left_eV_per_angstrom": 0.114, "dopants": {"In": {"effective_coordination_number": 4.43, "oxygen_bond_angstrom": 2.116, "share_of_its_oxygens_on_Si": 0.8, "share_of_its_oxygens_on_Hf": 0.4}, "Tm": {"effective_coordination_number": 5.46, "oxygen_bond_angstrom": 2.243, "share_of_its_oxygens_on_Si": 0.48, "share_of_its_oxygens_on_Hf": 0.68}}, "Si_O_Si_bridges": 39, "oxygens_on_one_Si": 18, "O_O_bonds": 0}, "structure_from_the_learned_potentials": {"cell_angstrom": [10.5, 10.5, 30.0], "elements": "Si O Si O O O O Si Si Si O Si Si O O O O O Si O O O Si Si O O Si O O Si Si O Si O O O O O Si O O Si O O O O O Si Si O O O O Si Si O O O O O O Si Si O O O O Si O Si O O O Hf Hf O Hf Hf O Hf Hf O O O O O O O O O Hf Hf Hf O O O O O O O Hf Hf Hf Hf O O O O Hf O O O Hf O O Hf O O O O O Hf O O O O O Hf O O O O Hf O Hf Hf Hf Hf O O O O O Hf O O Tm O O O Tm O Tm O Tm O In O Tm Tm In O O O", "tags": "11111001000011011001110101010110000100111000010100101100000111001011101122211121121121111122211112121112121211111212221211212212111211111211122111111111111111111111", "positions_angstrom": [[6.502, 6.786, 10.041], [9.754, 0.564, 13.179], [2.934, 5.594, 12.77], [4.008, 1.408, 12.654], [6.972, 0.312, 9.743], [4.228, 0.771, 6.344], [3.615, 0.023, 8.698], [0.047, 5.141, 9.96], [8.544, 1.323, 6.46], [1.654, 8.799, 6.964], [7.317, 7.693, 6.441], [6.32, 3.353, 6.496], [7.913, 4.191, 11.023], [6.927, 3.051, 10.476], [10.498, 6.438, 8.885], [7.215, 5.734, 11.124], [9.124, 4.311, 9.954], [3.289, 8.769, 6.795], [4.272, 9.977, 7.313], [6.838, 8.271, 10.562], [5.154, 8.516, 13.644], [8.861, 4.63, 15.206], [1.027, 1.058, 6.175], [5.655, 2.954, 9.496], [3.034, 5.487, 8.361], [4.565, 1.973, 10.119], [7.544, 6.204, 7.084], [4.462, 1.281, 15.302], [8.376, 9.32, 8.324], [3.849, 0.908, 11.085], [1.329, 7.278, 14.621], [3.107, 3.1, 7.47], [0.102, 6.146, 7.305], [7.594, 2.522, 5.911], [7.888, 10.376, 6.044], [9.548, 8.638, 12.103], [9.104, 5.886, 6.777], [1.35, 9.315, 8.506], [3.186, 0.772, 16.173], [9.457, 0.208, 10.532], [0.142, 5.697, 11.461], [2.081, 4.222, 8.005], [1.308, 1.248, 7.781], [0.946, 4.78, 6.998], [2.177, 1.953, 5.397], [2.172, 4.302, 13.438], [8.712, 1.345, 8.104], [6.44, 9.807, 10.885], [7.343, 9.203, 7.044], [6.665, 4.953, 6.503], [3.202, 9.718, 16.457], [1.139, 9.95, 5.917], [4.861, 10.072, 11.172], [3.897, 5.579, 9.752], [8.544, 0.18, 9.228], [5.803, 9.532, 7.436], [6.145, 2.661, 7.974], [0.892, 7.412, 6.656], [7.179, 6.339, 8.662], [0.986, 8.775, 14.97], [1.196, 4.06, 9.409], [9.085, 10.146, 12.077], [2.012, 0.276, 8.892], [4.918, 3.121, 5.659], [3.046, 5.535, 11.138], [10.025, 1.533, 5.815], [2.282, 0.703, 10.5], [7.417, 10.401, 16.028], [4.965, 4.394, 9.607], [3.613, 2.255, 6.17], [4.888, 6.857, 9.882], [8.764, 9.494, 15.882], [2.042, 9.698, 22.754], [9.048, 8.026, 23.884], [0.308, 5.59, 22.276], [5.02, 4.77, 17.771], [9.035, 2.677, 21.661], [7.911, 3.107, 14.42], [9.057, 4.6, 22.782], [1.88, 2.888, 17.783], [5.489, 8.008, 20.257], [7.298, 6.781, 24.012], [7.636, 6.973, 13.82], [7.263, 1.105, 21.466], [5.546, 1.634, 23.459], [3.065, 3.758, 16.172], [7.242, 9.027, 20.272], [1.703, 6.196, 15.83], [0.292, 3.855, 17.063], [5.58, 1.801, 19.603], [3.789, 0.298, 23.291], [7.29, 0.298, 23.303], [5.545, 8.034, 23.878], [3.832, 6.431, 20.426], [2.041, 1.927, 19.711], [2.324, 4.575, 18.647], [3.812, 9.031, 20.661], [3.8, 9.22, 24.594], [10.372, 6.518, 14.28], [9.048, 1.63, 23.474], [6.881, 5.704, 18.059], [3.236, 5.639, 17.255], [3.637, 0.378, 19.614], [3.808, 5.593, 22.274], [3.812, 3.668, 21.263], [2.047, 1.634, 23.456], [7.28, 6.257, 20.239], [2.037, 7.127, 22.078], [0.242, 0.461, 19.522], [3.808, 1.158, 21.466], [8.897, 1.717, 19.619], [5.243, 9.862, 18.766], [2.048, 2.749, 21.668], [5.558, 4.607, 22.771], [3.549, 1.476, 17.662], [0.287, 0.296, 23.302], [5.539, 7.126, 22.072], [3.798, 6.779, 24.015], [8.268, 3.803, 12.547], [0.294, 9.216, 24.603], [7.383, 3.761, 17.802], [7.138, 0.437, 19.493], [7.288, 9.219, 24.603], [0.338, 6.783, 20.255], [2.057, 4.604, 22.773], [0.298, 6.775, 24.021], [7.31, 3.658, 21.237], [7.313, 5.59, 22.274], [0.268, 3.708, 21.195], [4.322, 6.95, 15.909], [9.285, 2.047, 15.452], [5.547, 9.699, 22.742], [4.636, 8.52, 17.11], [1.865, 9.747, 19.444], [5.681, 6.81, 14.371], [8.972, 7.597, 19.888], [5.555, 2.698, 21.645], [2.044, 8.03, 23.883], [7.393, 0.873, 17.398], [6.019, 3.439, 15.053], [0.246, 1.147, 21.474], [9.051, 7.123, 22.076], [9.042, 9.694, 22.757], [2.263, 7.706, 20.042], [4.48, 5.388, 13.39], [9.549, 9.42, 19.319], [9.134, 2.616, 17.501], [6.164, 9.364, 16.108], [0.37, 1.301, 17.76], [2.317, 6.99, 13.337], [8.715, 7.123, 15.734], [6.807, 6.369, 16.152], [3.946, 3.198, 14.233], [2.967, 7.482, 18.157], [0.529, 4.472, 15.073], [1.845, 1.391, 15.539], [5.391, 0.002, 13.784], [7.355, 10.221, 12.191], [5.544, 2.815, 17.194], [0.023, 0.185, 15.079], [9.181, 6.722, 12.473], [7.082, 0.87, 14.73], [8.686, 6.814, 18.02], [5.645, 7.305, 18.421]]}, "structure_after_r2SCAN": {"cell_angstrom": [10.5, 10.5, 30.0], "elements": "Si O Si O O O O Si Si Si O Si Si O O O O O Si O O O Si Si O O Si O O Si Si O Si O O O O O Si O O Si O O O O O Si Si O O O O Si Si O O O O O O Si Si O O O O Si O Si O O O Hf Hf O Hf Hf O Hf Hf O O O O O O O O O Hf Hf Hf O O O O O O O Hf Hf Hf Hf O O O O Hf O O O Hf O O Hf O O O O O Hf O O O O O Hf O O O O Hf O Hf Hf Hf Hf O O O O O Hf O O Tm O O O Tm O Tm O Tm O In O Tm Tm In O O O", "tags": "11111001000011011001110101010110000100111000010100101100000111001011101122211121121121111122211112121112121211111212221211212212111211111211122111111111111111111111", "positions_angstrom": [[6.488, 6.799, 10.026], [9.912, 0.41, 13.133], [2.864, 5.684, 12.71], [3.949, 1.458, 12.61], [6.987, 0.319, 9.756], [4.228, 0.771, 6.344], [3.615, 0.023, 8.698], [0.036, 5.113, 9.924], [8.544, 1.323, 6.46], [1.654, 8.799, 6.964], [7.317, 7.693, 6.441], [6.32, 3.353, 6.496], [7.92, 4.199, 10.942], [6.905, 3.052, 10.475], [10.498, 6.438, 8.885], [7.196, 5.725, 11.087], [9.094, 4.314, 9.838], [3.289, 8.769, 6.795], [4.272, 9.977, 7.313], [6.83, 8.272, 10.547], [5.153, 8.534, 13.521], [8.712, 4.567, 15.176], [1.027, 1.058, 6.175], [5.634, 2.968, 9.488], [3.034, 5.487, 8.361], [4.543, 1.974, 10.074], [7.544, 6.204, 7.084], [4.486, 1.423, 15.214], [8.376, 9.32, 8.324], [3.84, 0.921, 11.06], [1.201, 7.213, 14.574], [3.107, 3.1, 7.47], [0.102, 6.146, 7.305], [7.594, 2.522, 5.911], [7.888, 10.376, 6.044], [9.676, 8.572, 11.848], [9.104, 5.886, 6.777], [1.35, 9.315, 8.506], [3.145, 0.896, 15.951], [9.519, 0.249, 10.48], [0.11, 5.629, 11.431], [2.081, 4.222, 8.005], [1.308, 1.248, 7.781], [0.946, 4.78, 6.998], [2.177, 1.953, 5.397], [2.12, 4.37, 13.343], [8.712, 1.345, 8.104], [6.493, 9.812, 10.914], [7.343, 9.203, 7.044], [6.665, 4.953, 6.503], [3.099, 9.811, 15.98], [1.139, 9.95, 5.917], [4.917, 10.132, 11.21], [3.883, 5.608, 9.744], [8.544, 0.18, 9.228], [5.803, 9.532, 7.436], [6.145, 2.661, 7.974], [0.892, 7.412, 6.656], [7.179, 6.339, 8.662], [0.645, 8.619, 15.074], [1.194, 4.036, 9.394], [9.202, 10.077, 11.994], [2.012, 0.276, 8.892], [4.918, 3.121, 5.659], [2.97, 5.631, 11.078], [10.025, 1.533, 5.815], [2.274, 0.702, 10.489], [7.322, 10.585, 15.853], [4.944, 4.407, 9.641], [3.613, 2.255, 6.17], [4.88, 6.879, 9.852], [8.654, 9.672, 15.771], [1.936, 9.903, 22.511], [8.942, 8.232, 23.642], [0.203, 5.795, 22.033], [4.985, 4.987, 17.708], [8.935, 2.88, 21.417], [7.8, 3.122, 14.252], [8.951, 4.806, 22.539], [1.847, 3.004, 17.586], [5.369, 8.196, 20.0], [7.193, 6.987, 23.769], [7.64, 7.079, 13.687], [7.17, 1.314, 21.226], [5.44, 1.84, 23.216], [3.253, 3.802, 16.161], [7.114, 9.226, 20.076], [1.658, 6.105, 15.696], [0.277, 3.935, 16.853], [5.475, 1.977, 19.36], [3.683, 0.504, 23.048], [7.184, 0.504, 23.06], [5.439, 8.24, 23.635], [3.723, 6.617, 20.169], [1.912, 2.087, 19.489], [2.233, 4.696, 18.472], [3.684, 9.208, 20.465], [3.694, 9.426, 24.352], [10.284, 6.427, 14.166], [8.943, 1.836, 23.232], [6.84, 5.889, 17.874], [3.195, 5.767, 17.136], [3.517, 0.509, 19.424], [3.703, 5.798, 22.032], [3.706, 3.871, 21.028], [1.942, 1.84, 23.214], [7.191, 6.468, 20.009], [1.931, 7.333, 21.835], [0.123, 0.656, 19.28], [3.704, 1.37, 21.234], [8.83, 1.947, 19.38], [5.108, 10.008, 18.552], [1.939, 2.953, 21.437], [5.453, 4.812, 22.528], [3.398, 1.466, 17.488], [0.182, 0.502, 23.059], [5.433, 7.332, 21.829], [3.692, 6.985, 23.772], [8.343, 3.839, 12.452], [0.188, 9.422, 24.36], [7.291, 3.938, 17.677], [7.064, 0.619, 19.28], [7.182, 9.425, 24.36], [0.23, 7.005, 20.029], [1.952, 4.81, 22.53], [0.193, 6.981, 23.778], [7.204, 3.867, 21.0], [7.208, 5.796, 22.031], [0.165, 3.92, 20.958], [4.285, 7.03, 15.745], [9.301, 2.115, 15.21], [5.441, 9.905, 22.5], [4.505, 8.654, 16.867], [1.72, 9.904, 19.231], [5.694, 6.837, 14.241], [8.859, 7.822, 19.678], [5.448, 2.903, 21.404], [1.938, 8.235, 23.64], [7.303, 1.076, 17.191], [5.954, 3.589, 14.89], [0.141, 1.354, 21.24], [8.945, 7.329, 21.834], [8.936, 9.899, 22.514], [2.141, 7.899, 19.806], [4.417, 5.464, 13.282], [9.364, 9.673, 19.113], [9.036, 2.821, 17.238], [6.037, 9.587, 15.898], [0.272, 1.366, 17.458], [2.218, 7.071, 13.285], [8.751, 7.399, 15.59], [6.816, 6.579, 15.99], [3.902, 3.281, 14.114], [2.878, 7.679, 17.919], [0.342, 4.379, 14.828], [1.862, 1.628, 15.3], [5.288, 0.025, 13.748], [7.492, 10.155, 12.164], [5.41, 3.013, 17.088], [0.037, 0.264, 15.11], [9.142, 6.727, 12.349], [7.034, 1.013, 14.519], [8.645, 7.043, 17.834], [5.588, 7.508, 18.172]]}, "notes_on_the_results": {"known_limit": "Where our DFT code holds a lanthanide's 4f shell in the core, it uses pslibrary's PAW files with an added f projector. That projector was set by agreement with VASP, so a repeat in VASP isn't wholly independent. "}, "run_times": ["melt and quench of 2 cells with the learned potential PET-MAD, 64 runs (164 atoms): 2,062 to 6,628 s each on 4 vCPUs (AMD EPYC, Intel Xeon).", "r²SCAN relaxation in our DFT code, 128 runs (164 atoms): 166 to 1,168 s each on 16 vCPUs (AMD EPYC, Intel Xeon).", "HSE06 single point in our DFT code, 4 runs (164 atoms): 522 to 1,091 s each on 16 vCPUs (AMD EPYC, Intel Xeon)."]}